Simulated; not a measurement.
{"fragment": "MeCpH", "formula": "C6H8", "abbreviations": {"MeCpH": "1-methylcyclopentadiene, C6H8"}, "face": "ZrSi₂(021)", "about": "Part of a network of reactions for the thermal atomic layer deposition of ZrSi2 on itself. The slab was cut from the crystal at rev-vdW-DF2's lattice (a = 3.698, b = 14.789, c = 3.674 Å), and is 8.9 Å thick, with its lowest 56% of atoms held and Si outermost. In rev-vdW-DF2 it had the lowest surface energy, by only 2.8%, of 36 endings of 9 low-index faces that aren't polar, each in its smallest cell, at chemical potentials midway between those of the film's equilibria with its two neighbouring solids. In rev-vdW-DF2's tests of this slab with Cl, CO and an adatom, a finer k-mesh than the energies' moved an energy of adsorption by up to 0.02 eV (1.3%), a wider cell (where the site was the same) by 0.03 eV (2.3%), and more held layers by 0.10 eV (7.1%), where the percentages are of those energies' mean size. By rev-vdW-DF2's static energies this ending would take up more Si even at the film's Si-poor limit, so a lone fragment here binds to a face that would probably be partly covered.", "method": "Plane-wave PAW DFT. rev-vdW-DF2 made the structures and vibrations, from starts that learned potentials proposed, and r²SCAN+rVV10, optB88-vdW and RPBE are single points on those structures. optB88-vdW is close kin to rev-vdW-DF2, so their agreement shows little, and RPBE has no dispersion, so it binds large fragments too weakly. A star marks what is adsorbed. Each fragment is alone in its cell on a clean face, where a film that grows is crowded and rough. Energies are electronic, with no zero-point energy unless they say so. The slab is Zr18Si36, with its lowest 30 atoms held, in a cell of 0.92 nm² by 25 Å, with a dipole correction. Its k-mesh is 2×2 shifted for structures and 3×3 for energies, which are extrapolated from a Gaussian smearing of 0.2 eV. Each energy had a search for lower electronic states. rev-vdW-DF2's also tested for a magnet, and the other methods have spin only where it found one. Free molecules and solids were relaxed in rev-vdW-DF2 too, in cells and meshes of their own, and each method has one cutoff for them and the slab. Atoms count as bonded within 1.22 times the sum of their covalent radii plus 0.1 Å, and hollows of different stacking aren't told apart. Wavenumbers are with the slab held still, so by the reduced mass the stretch of a bond to one of its atoms is too low, by up to about half where that atom is much the lighter.", "search": "The learned potential PET-MAD relaxed 112 starts, which were made by docking it at random sites. It then tried 96 changes to the lowest. Another learned potential relaxed 144 more starts. DFT relaxed 3 of the proposed structures.", "known_errors": ["Against 9 binding energies of H, O and small molecules on Ru, Rh and Ir, derived from measurements, the mean absolute error was 0.33 eV (29% of the mean size) in rev-vdW-DF2, 0.49 (43%) in r²SCAN+rVV10, 0.33 (29%) in optB88-vdW and 0.29 (25%) in RPBE. In rev-vdW-DF2, all of them were too strong. RPBE's error is mostly that of NH₃ and two alkanes, which it binds too weakly or not at all. In rev-vdW-DF2, 7 differences between them of over 0.2 eV (0.61 on average) were 25% off, and 100% had the right sign. So rev-vdW-DF2 missed our pass mark (0.2 eV and 25%, with differences under 50% off and 85% right in sign). Trends between faces are barely tested. No measured case had a halogen, a precursor or a large ligand, or was on Mo or a compound.", "A random 75 early fragments were searched again, about three times as hard and from another seed. In rev-vdW-DF2 that found a state over 0.1 eV lower (3% of a mean formation energy) in 6 of them, by at most 0.8 eV. The larger ones among them had had about 50 to 65 starts on PET-MAD, where later ones have 112."], "adsorption_energy_eV": {"reaction": "MeCpH(g) → MeCpH*", "rev-vdW-DF2": -1.5, "r²SCAN+rVV10": -1.71, "optB88-vdW": -1.47, "RPBE": -0.06, "range": "1.65 eV, 139% of their mean size (0.24 eV without RPBE)", "signs": "agree"}, "formation_energy_eV": {"reaction": "6 CH4(g) → MeCpH* + 8 H2(g)", "rev-vdW-DF2": 4.97, "r²SCAN+rVV10": 5.6, "optB88-vdW": 4.98, "RPBE": 7.07, "range": "2.10 eV, 37% of their mean size (0.63 eV without RPBE)", "signs": "agree"}, "desorption": {"about": "Whole, by detailed balance with an ideal gas, assuming that every collision sticks with no barrier, on 15 sites a nm². It may react sooner. The adsorbate's atoms vibrate harmonically on a rigid slab, with imaginary modes and those under 50 cm⁻¹ raised to that, which understates the entropy of what is loosely bound.", "°C": [200, 300, 400], "rev-vdW-DF2_zero_point_change_on_adsorbing_eV": 0.02, "free_energy_of_adsorption_at_10_Pa_eV": {"rev-vdW-DF2": [-0.06, 0.24, 0.53], "r²SCAN+rVV10": [-0.27, 0.02, 0.32], "optB88-vdW": [-0.03, 0.27, 0.56]}, "log10_rate_constant_per_s": {"rev-vdW-DF2": [3.3, 6.0, 7.8], "r²SCAN+rVV10": [1.1, 4.1, 6.2], "optB88-vdW": [3.7, 6.3, 8.1], "range": [2.6, 2.2, 1.9]}, "unbound_at_this_structure_or_too_weakly_bound_for_a_rate_in": ["RPBE"]}, "in_rev-vdW-DF2": {"bonded": "C to 1 Si (×2)", "bonds_to_the_slab_Å": {"C5–Si(s)": [2.0], "C10–Si(s)": [1.99]}, "own_bonds_Å": {"C1–C5": 1.53, "C5–C6": 1.49, "C6–C8": 1.36, "C8–C10": 1.49, "C5–C12": 1.56, "C10–C12": 1.55}, "bader_charge_e": -1.15, "bader_charges_e": {"C1": 0.02, "C5": -0.49, "C6": -0.11, "C8": -0.1, "C10": -0.53, "C12": 0.02}, "work_function_eV": {"clean": 4.95, "with_it": 4.09}, "largest_move_of_a_slab_atom_Å": 0.19, "wavenumbers_cm-1": "82 112 132 189 213 245 258 317 369 470 568 636 750 761 808 872 898 904 938 977 1022 1034 1054 1102 1126 1140 1205 1234 1305 1358 1428 1434 1437 1493 2846 2881 2910 2962 2974 2979 2993 3000", "poses_and_their_eV_above_it_on_the_structures_mesh": [["C to 1 Si (×2)", 0.0], ["C to 1 Si (×2)", 0.06], ["C to 1 Zr (×2); C to 1 Si", 0.53]], "structure_Å": "C1 0.00 0.00 2.30; H2 -0.08 1.08 2.08; H3 1.06 -0.29 2.18; H4 -0.28 -0.16 3.36; C5 -0.90 -0.83 1.39; C6 -2.35 -0.52 1.46; H7 -2.74 0.50 1.54; C8 -3.12 -1.65 1.45; H9 -4.22 -1.65 1.52; C10 -2.30 -2.88 1.35; H11 -2.64 -3.71 1.98; C12 -0.89 -2.35 1.72; H13 -0.75 -2.46 2.82; H14 -0.04 -2.92 1.28; Si(s) -0.36 -0.54 -0.52; Si(s) -2.38 -3.54 -0.53"}, "run_times": ["a search for a fragment's poses with the learned potential PET-MAD (68 atoms): 417 s on 16 vCPUs (AMD EPYC).", "relaxations with a learned potential, and not DFT (68 atoms): 24 s on one shared H100.", "rev-vdW-DF2 relaxation of a slab, 4 runs (54 to 68 atoms): 18 to 143 s each on 16 vCPUs (AMD EPYC, Intel Xeon).", "rev-vdW-DF2 single point on a slab, with a search for lower electronic states, 3 runs (54 to 68 atoms): 11 to 436 s each on 16 vCPUs (AMD EPYC, Intel Xeon).", "r²SCAN+rVV10 single point on a slab, with a search for lower electronic states, 2 runs (54 to 68 atoms): 105 to 160 s each on 16 vCPUs (AMD EPYC, Intel Xeon).", "optB88-vdW single point on a slab, with a search for lower electronic states, 2 runs (54 to 68 atoms): 29 to 50 s each on 16 vCPUs (AMD EPYC, Intel Xeon).", "RPBE single point on a slab, with a search for lower electronic states, 2 runs (54 to 68 atoms): 14 to 16 s each on 16 vCPUs (AMD EPYC).", "rev-vdW-DF2 force constants of an adsorbate by finite differences in the DFT code, 3 runs (68 atoms): 226 to 275 s each on 16 vCPUs (AMD EPYC, Intel Xeon)."]}